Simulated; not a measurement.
{"formula": "Cs2SnBr6", "space_group": "Fm-3m", "property": "effective masses", "method": {"name": "r²SCAN+rVV10 without spin–orbit coupling or phonons, as the bare bands' conductivity masses, averaged over each edge's carriers at 300 K", "program": "The DFT code and BoltzTraP2 26.3.1", "known_error": "In our tests against HSE06 with spin–orbit coupling, r²SCAN's mean masses were 8% off for the electrons of 12 semiconductors and 13% off for the holes of nine, which were mostly too light."}, "notes": ["The distance to the next band is the least at one k-point, among the states within 0.1 eV of the edge.", "Spin–orbit coupling on its heavy atoms can change the masses markedly.", "Spin–orbit coupling splits a degenerate valence top, and in our tests on nine cubic crystals made the holes' density-of-states mass 1.8 times lighter.", "The remaining notes are on the crystal's structure and ground state.", "The gap of a halide in r²SCAN+rVV10 is typically 25 to 35% too narrow, by our tests."], "values": {"electron_mass_mₑ": 0.38, "electron_density_of_states_mass_mₑ": 0.37, "effective_density_of_conduction_states_at_300_K_per_cm3": 5.7e+18, "conduction_bottom_at": "Γ", "distance_to_the_next_conduction_band_eV": 4.02, "hole_mass_mₑ": 1.7, "hole_density_of_states_mass_mₑ": 6.3, "effective_density_of_valence_states_at_300_K_per_cm3": 4e+20, "valence_top_at": "Γ", "distance_to_the_next_valence_band_eV": 0.0}, "structure": {"cell": {"a": 10.778}, "sites": [["Cs", "8c", 0.25, 0.25, 0.25], ["Sn", "4a", 0, 0, 0], ["Br", "24e", 0.2434, 0, 0]], "relaxed_in": "r²SCAN+rVV10", "starting_structure": "a calculated one from the Materials Project"}, "ground_state": {"method": "r²SCAN+rVV10", "program": "dft", "energy_above_hull_meV_per_atom": 0, "magnetic_order": "none"}, "notes_on_the_results": {"notes": ["Three bands meet at the valence top."]}, "run_times": {"this_property": ["r²SCAN+rVV10 single point with band energies, 2 runs (9 atoms, 3×3×3 k-mesh): 7 s (bands at 7 k-points) and 8 s (bands at 16 k-points) on 4 vCPUs (AMD EPYC).", "r²SCAN+rVV10 single point with band energies, 4 runs (9 atoms, 3×3×3 k-mesh): from 8 s (bands at 84 k-points) to 15 s (bands at 320 k-points) on 16 vCPUs (AMD EPYC), summing to 44 s.", "BoltzTraP2, band interpolation and Boltzmann transport (9 atoms, 7 bands, 224 irreducible k-points): 9 s on 4 vCPUs (AMD EPYC).", "Together these used 13 vCPU-minutes."]}}